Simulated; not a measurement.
{"fragment": "cyclo[CH2CHCHCHCHCH]", "formula": "C6H7", "face": "tetragonal MoSi₂(112)", "about": "Part of a network of reactions for the thermal atomic layer deposition of MoSi2 on itself. The slab was cut from the crystal at rev-vdW-DF2's lattice (a = 3.215, c = 7.867 Å), and is 8.3 Å thick, with its lowest 57% of atoms held and Si outermost. In rev-vdW-DF2 it had the lowest surface energy of 19 endings of 9 low-index faces that aren't polar, each in its smallest cell, at chemical potentials midway between those of the film's equilibria with its two neighbouring solids. In rev-vdW-DF2's tests of this slab with Cl, CO and an adatom, a finer k-mesh than the energies' moved an energy of adsorption by up to 0.02 eV (1.8%), a wider cell (where the site was the same) by 0.03 eV (2.3%), and more held layers by 0.09 eV (7.4%), where the percentages are of those energies' mean size. Its outer atoms shift off their symmetric places, in patterns that lie within 0.02 eV a cell of one another. The film is taken to be this form of the crystal, though it may grow in another, or be amorphous.", "method": "Plane-wave PAW DFT. rev-vdW-DF2 made the structures and vibrations, from starts that learned potentials proposed, and r²SCAN+rVV10, optB88-vdW and RPBE are single points on those structures. optB88-vdW is close kin to rev-vdW-DF2, so their agreement shows little, and RPBE has no dispersion, so it binds large fragments too weakly. A star marks what is adsorbed. Each fragment is alone in its cell on a clean face, where a film that grows is crowded and rough. Energies are electronic, with no zero-point energy unless they say so. The slab is Mo24Si60, with its lowest 48 atoms held, in a cell of 1.24 nm² by 25 Å, with a dipole correction. Its k-mesh is 2×2 shifted for structures and 3×3 for energies, which are extrapolated from a Gaussian smearing of 0.2 eV. Each energy had a search for lower electronic states. rev-vdW-DF2's also tested for a magnet, and the other methods have spin only where it found one. Free molecules and solids were relaxed in rev-vdW-DF2 too, in cells and meshes of their own, and each method has one cutoff for them and the slab. Atoms count as bonded within 1.22 times the sum of their covalent radii plus 0.1 Å, and hollows of different stacking aren't told apart. Wavenumbers are with the slab held still, so by the reduced mass the stretch of a bond to one of its atoms is too low, by up to about half where that atom is much the lighter.", "search": "The learned potential PET-MAD relaxed 112 starts, which were made by docking it at random sites. It then tried 96 changes to the lowest. Another learned potential relaxed 144 more starts. DFT relaxed 3 of the proposed structures.", "known_errors": ["Against 9 binding energies of H, O and small molecules on Ru, Rh and Ir, derived from measurements, the mean absolute error was 0.33 eV (29% of the mean size) in rev-vdW-DF2, 0.49 (43%) in r²SCAN+rVV10, 0.33 (29%) in optB88-vdW and 0.29 (25%) in RPBE. In rev-vdW-DF2, all of them were too strong. RPBE's error is mostly that of NH₃ and two alkanes, which it binds too weakly or not at all. In rev-vdW-DF2, 7 differences between them of over 0.2 eV (0.61 on average) were 25% off, and 100% had the right sign. So rev-vdW-DF2 missed our pass mark (0.2 eV and 25%, with differences under 50% off and 85% right in sign). Trends between faces are barely tested. No measured case had a halogen, a precursor or a large ligand, or was on Mo or a compound.", "A random 75 early fragments were searched again, about three times as hard and from another seed. In rev-vdW-DF2 that found a state over 0.1 eV lower (3% of a mean formation energy) in 6 of them, by at most 0.8 eV. The larger ones among them had had about 50 to 65 starts on PET-MAD, where later ones have 112."], "first_starts_that_became_something_else_on_PET-MAD": {"[CH]1[CH][CH]2[CH][CH]2[CH2]1*": 1, "cyclo[CCHCH2CHCHCH]* + H*": 1}, "formation_energy_eV": {"reaction": "6 CH4(g) → cyclo[CH2CHCHCHCHCH]* + 8.5 H2(g)", "rev-vdW-DF2": 5.17, "r²SCAN+rVV10": 5.96, "optB88-vdW": 5.1, "RPBE": 7.03, "range": "1.93 eV, 33% of their mean size (0.86 eV without RPBE)", "signs": "agree"}, "in_rev-vdW-DF2": {"bonded": "C to 1 Si (×3)", "bonds_to_the_slab_Å": {"C5–Si(s)": [1.97], "C10–Si(s)": [1.96], "C12–Si(s)": [2.01]}, "own_bonds_Å": {"C1–C3": 1.35, "C3–C5": 1.49, "C5–C7": 1.53, "C7–C10": 1.53, "C1–C12": 1.49, "C10–C12": 1.54}, "bader_charge_e": -1.61, "bader_charges_e": {"C1": -0.05, "C3": -0.05, "C5": -0.56, "C7": 0.05, "C10": -0.54, "C12": -0.52}, "work_function_eV": {"clean": 4.58, "with_it": 4.32}, "largest_move_of_a_slab_atom_Å": 0.38, "poses_and_their_eV_above_it_on_the_structures_mesh": [["C to 1 Si (×3)", 0.0], ["C to 1 Si (×3)", 0.02], ["C to 1 Si", 0.5]], "structure_Å": "C1 0.00 0.00 2.28; H2 1.06 0.16 2.49; C3 -0.84 1.06 2.28; H4 -0.43 2.06 2.49; C5 -2.31 0.93 2.05; H6 -2.86 1.73 2.58; C7 -2.77 -0.47 2.46; H8 -3.84 -0.61 2.23; H9 -2.65 -0.58 3.56; C10 -1.94 -1.51 1.72; H11 -2.28 -2.54 1.95; C12 -0.42 -1.38 1.93; H13 -0.01 -2.12 2.63; Si(s) -2.65 1.21 0.13; Si(s) -2.16 -1.30 -0.22; Si(s) 0.35 -1.81 0.12"}, "run_times": ["a search for a fragment's poses with the learned potential PET-MAD (97 atoms): 592 s on 16 vCPUs (AMD EPYC).", "relaxations with a learned potential, and not DFT (97 atoms): 29 s on one shared H100.", "rev-vdW-DF2 relaxation of a slab, 4 runs (84 to 97 atoms): 23 to 210 s each on 16 vCPUs (AMD EPYC).", "rev-vdW-DF2 single point on a slab, with a search for lower electronic states, 3 runs (84 to 97 atoms): 16 to 352 s each on 16 vCPUs (AMD EPYC).", "r²SCAN+rVV10 single point on a slab, with a search for lower electronic states, 2 runs (84 to 97 atoms): 92 to 146 s each on 16 vCPUs (AMD EPYC).", "optB88-vdW single point on a slab, with a search for lower electronic states, 2 runs (84 to 97 atoms): 29 to 154 s each on 16 vCPUs (AMD EPYC, Intel Xeon).", "RPBE single point on a slab, with a search for lower electronic states, 2 runs (84 to 97 atoms): 41 to 43 s each on 16 vCPUs (AMD EPYC).", "rev-vdW-DF2 force constants of an adsorbate by finite differences in the DFT code, 3 runs (97 atoms): 394 to 431 s each on 16 vCPUs (AMD EPYC)."]}